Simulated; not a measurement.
{"series": "Guests making the same hops into vacancies of amorphous Ru₄₆W₂₈N₂₆, in which only the guest changes", "guest": "Li", "host": "amorphous Ru₄₆W₂₈N₂₆", "what": "One Li atom on a site of Ru or W, hopping into a vacancy of that site's element beside it. A real glass needn't diffuse by vacancies, which can close up, above all when it's warm.", "method": "Plane-wave PAW DFT in our DFT code, in neutral cells at the host's own lattice, with a Gaussian smearing of 0.1 eV and no vibrational terms. r²SCAN relaxed the atoms to about 0.025 eV/Å, and ran climbing-image elastic bands to 0.06, at the one k-point (¼, ¼, ¼) and without the program's default test that a top has only one unstable direction. Its energies are single points with a search for lower electronic states, on a shifted 2×2×2 mesh, with a smooth cutoff centred on 510 eV, and are extrapolated to no smearing. PBEsol and RPBE have the same structures, scaled to the host's volume in that functional, with no relaxation or search of their own, so a very low barrier can come out negative. They start from r²SCAN's state, or for a foreign guest from V to Ni afresh, with a moment on it.", "search": "The learned potential PET-MAD-S 1.6 tried 24 random vacancies, each with up to three of its nearest like atoms. 22 stayed open at both ends of a hop with a barrier, and each took its easiest such hop. r²SCAN ran 12 of them for the host's own atom, and these are among those that it confirmed. So they aren't a fair sample of all its sites, and probably favour that atom over a guest. A guest starts from that atom's band. The potential also relaxed three bowed paths for it, and r²SCAN ran the lowest that went another way, if that was about as low. Other neighbours' hops, and the vacancy's way back round the guest, weren't tried.", "definitions": "The substitution energy is that of exchanging a host atom for the guest, with both elements as reservoirs. It and the binding count from any lower state to which the host relaxed once its atom was put back (host_settled_by_eV). A vacancy's formation energy is against its own element too. The binding is positive where the guest makes the vacancy cheaper to form. The barrier is the path's top over its start. The activation over the host's own atom is the guest's barrier, less that atom's on the same hop and less the binding. An element's reference is its crystal, relaxed in each functional: body-centred cubic Li; hexagonal close-packed Ru; body-centred cubic W. A rate is (kT/h) exp(−barrier/kT), with that prefactor assumed, for a guest that is already at the start. It ignores the hop back, and so is no rate of diffusion. Neighbours lie within 0.45 Å of the sum of the two covalent radii. Charges and volumes are Bader's, and are null where the program warned of unstable basins at or beside the guest, and for Be, whose charges proved erratic. Moments are Hirshfeld's, and in a host that is otherwise no magnet a small one on the cell alone may be an artefact. atoms_near lists those within 3.6 Å of the guest, by their x, y and z from it in Å. band is at the one k-point, and gives each image's distance of the guest from its start in Å, and its energy in eV. Of the other bands, an unfinished one was usually stopped as too high, so its top is no saddle, and one to no well ends under 0.05 eV below its top. band's_warnings are the program's own codes. estimated_change_at_a_relaxed_volume_eV comes from the pressures and the bulk modulus, and isn't included in any value.", "lab_check": "This sort of host hasn't been checked. In metallic glasses, changes between guests in the main method's mean activation over the host's own atom missed those in measured activation energies of diffusion by 105% of their size.", "known_errors": "Sites differ, and one guest's barriers in one host scatter by a median 60% of their mean. A missed path leaves a barrier too high. Twice as many bowed paths from another seed moved 48 barriers by a mean of 0.000 eV (0.0% of their mean size). Going from the one k-point to the mesh moved 1309 barriers of voids and vacancies by a mean of 0.05 eV (5% of their mean size), and a 3×3×3 mesh then moved 16 voids' barriers by a mean of 0.02 eV (1% of their mean size). VASP's r²SCAN, on the same structures, differed from 23 barriers by a mean of 0.005 eV (0.5% of their mean size). The test of a top's order left 13 voids' barriers unchanged, 12 of them in metallic glasses. Three more, in trial cells of nitrides, gave no comparison, as the repeat found a lower start. No larger cell was tried.", "the_host": {"cells": "3 periodic cells with no surface, chosen from four or five for a low energy and no strong Bragg peak, though so small a cell can be partly ordered or demixed. Learned potentials quenched them from the melt (NEP89, under 1 GPa, at about 9 and 30 K/ps; PET-MAD-S 1.6 at about 200 K/ps), with springs to keep hot anions from pairing. The learned PET-MAD-S 1.6 annealed each briefly and kept whichever of 400 or more local disturbances, swaps of unlike atoms among them, lowered it, and r²SCAN relaxed it to about zero stress. Such a glass can still settle further, and a deposited film can be more porous, less pure or crystalline.", "atoms_in_a_cell": {"N": 28, "Ru": 50, "W": 30}, "in_r²SCAN_without_spin": {"density_g_cm3": 13.04, "one_cell's_rough_bulk_modulus_GPa": 260, "states_at_the_Fermi_level_per_eV_and_atom": 0.58, "mean_Bader_charges_e": {"N": -1.32, "Ru": -0.07, "W": 1.34}}}, "over_the_hops": {"on_Ru_sites": {"substitution_energy_eV": {"count": 2, "mean": {"r²SCAN": -0.16, "PBEsol": 0.0, "RPBE": -0.17}, "r²SCAN's_range": [-0.36, 0.03], "r²SCAN's_standard_error": 0.2, "methods'_agreement_beyond_0.05_eV": {"on_each_member's_sign": {"agree": 1, "disagree": 0, "too_close_to_tell": 1}, "on_each_pair's_order": {"agree": 1, "disagree": 0}}}, "binding_to_the_vacancy_eV": null, "barrier_eV": null, "activation_over_the_host's_own_atom_eV": null}, "on_W_sites": {"substitution_energy_eV": {"count": 2, "mean": {"r²SCAN": 0.22, "PBEsol": 0.59, "RPBE": 0.22}, "r²SCAN's_range": [0.06, 0.39], "r²SCAN's_standard_error": 0.16, "methods'_agreement_beyond_0.05_eV": {"on_each_member's_sign": {"agree": 1, "disagree": 0, "too_close_to_tell": 1}, "on_each_pair's_order": {"agree": 1, "disagree": 0}}}, "binding_to_the_vacancy_eV": null, "barrier_eV": null, "activation_over_the_host's_own_atom_eV": null}}, "hops": [{"hop": 1, "cell": 1, "between_sites_of": "W", "no_barrier": "The guest hardly rests at its start, as its path rises by under 0.05 eV, on the band or in the single points.", "no_binding": "The pair falls from its start with hardly any barrier, so that is no resting place.", "substitution_energy_eV": {"r²SCAN": 0.39, "PBEsol": 0.8, "RPBE": 0.38}, "barrier_of_the_host's_own_atom_eV": {"r²SCAN": 1.16, "PBEsol": 1.02, "RPBE": 1.23}, "vacancy's_formation_energy_with_no_guest_eV": {"PBEsol": 1.94, "RPBE": 1.07}, "in_r²SCAN": {"with_no_vacancy": {"distance_from_the_site_Å": 0.4, "neighbours": {"N": {"count": 2, "shortest_Å": 1.92, "mean_Å": 1.99}, "Ru": {"count": 5, "shortest_Å": 2.72, "mean_Å": 2.85}, "W": {"count": 2, "shortest_Å": 2.91, "mean_Å": 3.01}}, "charge_e": 0.87, "volume_Å³": 3.2, "moment_μB": 0.0}, "at_the_start": {"neighbours": {"N": {"count": 2, "shortest_Å": 1.91, "mean_Å": 1.94}, "Ru": {"count": 6, "shortest_Å": 2.51, "mean_Å": 2.9}, "W": {"count": 2, "mean_Å": 2.9}}, "charge_e": 0.86, "volume_Å³": 3.1, "moment_μB": 0.0, "atoms_near": "N 0.36 1.83 0.40; N 1.68 -0.96 -0.36; Ru 0.59 -2.24 -0.96; W -1.40 1.97 1.19; Ru -1.89 -2.04 -0.15; Ru 2.18 -1.48 1.37; Ru -2.97 0.24 -0.47; Ru -0.36 -2.02 2.23; W -1.18 -0.92 -2.71; Ru -1.53 1.79 -2.05; Ru -2.30 -0.47 2.22; W 0.71 3.16 -0.96; N 0.44 -1.92 -2.89"}}}, {"hop": 2, "cell": 1, "between_sites_of": "W", "no_barrier": "From both sites the guest relaxed to within 1 Å of one place, so it makes no hop between them.", "no_binding": "The guest's places with and without the vacancy are 2.4 Å apart, so the difference between two sites would count as binding.", "doubts": ["At the start, the guest lies over 1 Å from its place in the hop of the host's own atom."], "substitution_energy_eV": {"r²SCAN": 0.06, "PBEsol": 0.39, "RPBE": 0.05}, "barrier_of_the_host's_own_atom_eV": {"r²SCAN": 1.44, "RPBE": 1.39}, "in_r²SCAN": {"with_no_vacancy": {"distance_from_the_site_Å": 0.1, "neighbours": {"N": {"count": 3, "shortest_Å": 2.0, "mean_Å": 2.15}, "Ru": {"count": 7, "shortest_Å": 2.73, "mean_Å": 2.87}, "W": {"count": 4, "shortest_Å": 2.81, "mean_Å": 2.97}}, "charge_e": 0.86, "volume_Å³": 2.9, "moment_μB": 0.0}, "at_the_start": {"neighbours": {"N": {"count": 4, "shortest_Å": 1.94, "mean_Å": 2.07}, "Ru": {"count": 4, "shortest_Å": 2.93, "mean_Å": 3.03}, "W": {"count": 1, "shortest_Å": 3.13, "mean_Å": 3.13}}, "charge_e": 0.89, "volume_Å³": 3.0, "moment_μB": 0.0}}}, {"hop": 3, "cell": 2, "between_sites_of": "Ru", "no_barrier": "From both sites the guest relaxed to within 1 Å of one place, so it makes no hop between them.", "no_binding": "The guest's places with and without the vacancy are 1.9 Å apart, so the difference between two sites would count as binding.", "doubts": ["At the start, the guest lies over 1 Å from its place in the hop of the host's own atom."], "substitution_energy_eV": {"r²SCAN": 0.03, "PBEsol": 0.29, "RPBE": 0.08}, "barrier_of_the_host's_own_atom_eV": {"r²SCAN": 1.18, "PBEsol": 1.12, "RPBE": 1.26}, "vacancy's_formation_energy_with_no_guest_eV": {"r²SCAN": 0.17, "PBEsol": 0.48, "RPBE": 0.08}, "in_r²SCAN": {"with_no_vacancy": {"distance_from_the_site_Å": 0.1, "neighbours": {"N": {"count": 1, "shortest_Å": 1.9, "mean_Å": 1.9}, "Ru": {"count": 7, "shortest_Å": 2.46}, "W": {"count": 3, "shortest_Å": 2.66, "mean_Å": 2.74}}, "charge_e": 0.83, "volume_Å³": 2.7, "moment_μB": 0.0}, "at_the_start": {"neighbours": {"N": {"count": 2, "shortest_Å": 1.96, "mean_Å": 2.12}, "Ru": {"count": 5, "shortest_Å": 2.73, "mean_Å": 2.83}, "W": {"count": 3, "shortest_Å": 2.8, "mean_Å": 3.07}}, "charge_e": 0.87, "volume_Å³": 3.3, "moment_μB": 0.0}}}, {"hop": 4, "cell": 3, "between_sites_of": "Ru", "no_barrier": "The guest hardly rests at its start, as its path rises by under 0.05 eV, on the band or in the single points.", "no_binding": "The pair falls from its start with hardly any barrier, so that is no resting place.", "substitution_energy_eV": {"r²SCAN": -0.36, "PBEsol": -0.29, "RPBE": -0.43}, "barrier_of_the_host's_own_atom_eV": {"r²SCAN": 0.61, "PBEsol": 0.64, "RPBE": 0.46}, "in_r²SCAN": {"with_no_vacancy": {"distance_from_the_site_Å": 0.2, "neighbours": {"N": {"count": 2, "shortest_Å": 1.97, "mean_Å": 2.11}, "Ru": {"count": 5, "shortest_Å": 2.6, "mean_Å": 2.7}, "W": {"count": 4, "shortest_Å": 2.63, "mean_Å": 2.89}}, "charge_e": 0.85, "volume_Å³": 2.9, "moment_μB": 0.0}, "at_the_start": {"neighbours": {"N": {"count": 2, "shortest_Å": 2.06, "mean_Å": 2.07}, "Ru": {"count": 4, "shortest_Å": 2.62, "mean_Å": 2.72}, "W": {"count": 4, "shortest_Å": 2.61, "mean_Å": 2.89}}, "charge_e": 0.85, "volume_Å³": 3.0, "moment_μB": 0.0, "atoms_near": "N -0.53 -0.35 -1.96; N -1.86 -0.74 0.55; W -2.34 0.34 -1.11; Ru -0.58 2.56 0.02; Ru 2.48 -0.12 -0.93; Ru 1.86 1.93 0.79; Ru 0.82 -1.93 -1.86; W -1.06 -1.72 2.07; W 1.39 -2.46 0.75; N 0.88 -1.41 2.57; W 2.45 -0.13 1.96; N -0.59 -3.23 0.81; Ru 1.22 0.27 -3.25; N 3.12 -1.52 0.52; W 1.64 2.62 -1.79; Ru -2.82 0.08 2.20"}}}], "run_times": ["r²SCAN relaxations and elastic bands in our DFT code, for a hop into a vacancy, 3 runs (107 atoms): 35 to 79 s each on one H200.", "searches for lower electronic states, and single points in r²SCAN, PBEsol and RPBE, in our DFT code, 6 runs (107 to 108 atoms): 39 to 167 s each on one H200.", "a search for paths on the learned potential PET-MAD-S 1.6, 4 runs (107 atoms): 37 to 529 s each on 4 vCPUs (Intel Xeon).", "r²SCAN relaxations and elastic bands in our DFT code, for a hop into a vacancy, 5 runs (107 atoms): 17 to 54 s each on one H100.", "searches for lower electronic states, and single points in r²SCAN, PBEsol and RPBE, in our DFT code, 9 runs (107 to 108 atoms): 38 to 111 s each on one H100.", "r²SCAN relaxations in our DFT code, of a guest on the host's site, 4 runs (108 atoms): 180 to 422 s each on 8 vCPUs (AMD EPYC 9755, Intel Xeon 6975P-C).", "r²SCAN relaxation of an element's crystal in our DFT code, 3 runs (1 to 2 atoms): 8 to 12 s each on 8 vCPUs (AMD EPYC).", "PBEsol relaxation of an element's crystal in our DFT code, 3 runs (1 to 2 atoms): 7 to 9 s each on 8 vCPUs (AMD EPYC).", "RPBE relaxation of an element's crystal in our DFT code, 3 runs (1 to 2 atoms): 6 to 8 s each on 8 vCPUs (AMD EPYC)."]}